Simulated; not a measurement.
{"formula": "RhPdPt", "space_group": "Pmmn", "property": "magnetic ground state among collinear orders", "method": {"name": "r²SCAN", "program": "dft", "known_error": "On metals with no moment on V to Ni or in an f shell in our tests, it told rightly whether a magnet has a net moment or is an antiferromagnet in 4 of 7, gave moments to 7 of 18 that have no magnetic order, and made weak magnets' moments several times too large. Its competing phases and elements may have used any of our builds. Put on one zero, their energies agreed within 0.13 meV per atom in nine of ten, but about one magnetic run in fifty ended in another state."}, "notes": ["The values leave out spin–orbit coupling."], "structure": {"origin_choice": 2, "cell": {"a": 2.735, "b": 3.876, "c": 8.269}, "sites": [["Rh", "2a", 0.25, 0.25, 0.0791], ["Pd", "2a", 0.25, 0.25, 0.4148], ["Pt", "2a", 0.25, 0.25, 0.7551]], "relaxed_in": "r²SCAN", "starting_structure": "a calculated one from the Alexandria database"}, "values": {"magnetic_order": "none", "kind_of_order_is_decided_in_this_method": true, "net_moment_μB_per_formula_unit": 0.0}, "ground_state": {"method": "r²SCAN", "program": "dft", "energy_above_hull_meV_per_atom": 12}, "notes_on_the_results": {"notes": ["No lower state came from starting with parallel or opposed spins."]}}